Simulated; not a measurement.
{"formula": "K2InPu3O12", "space_group": "C2", "property": "magnetic ground state among collinear orders", "method": {"name": "r²SCAN", "program": "dft", "known_error": "On compounds of Ce, Yb and the actinides in our tests, it told rightly whether a magnet has a net moment or is an antiferromagnet in 29 of 41, and gave moments to 30 of 43 that have no magnetic order."}, "notes": ["The moments are spins alone, and a site's is that within a sphere whose radius is about 0.4 of its atom's shortest bond.", "A label such as Pu2 counts that element's sites, in the structure's order.", "The values with spin–orbit coupling rest on a further run, with no atom moved and the spins started along c. All the others leave it out. A small change in an actinide's spin doesn't show that the coupling matters little.", "The crystal's structure is within 0.1 Å of space group C2/m.", "A partly filled 5f shell has several states in r²SCAN, and a calculation can end in one that is up to 0.1 eV per atom above the lowest, with another gap and another ranking of the magnetic orders. An order of the 5f electrons can distort a crystal far more here than it really does: in our tests it strained a cubic one by 3.5%.", "The moments on plutonium are the spins alone, without the orbital moment, which opposes the spin and is usually as large or larger. The real moments on plutonium, and their order, may be quite different, or they may vanish.", "r²SCAN puts the filled 5f levels of plutonium too high and the empty ones too low, so the real gap may be much wider than r²SCAN's, as it was by 1.5 to 2 eV in our tests of three dioxides.", "With spin–orbit coupling a gap in r²SCAN is usually too narrow, so it needn't be nearer the real one than the gap without."], "caution": "Some of these results are doubtful; see the notes after them.", "structure": {"cell": {"a": 12.818, "b": 7.925, "c": 7.582, "beta": 121.88}, "sites": [["K", "4c", 0.1728, 0, 0.3549], ["In", "2a", 0, 0.4975, 0], ["Pu", "2b", 0, 0.4973, 0.5], ["Pu", "4c", 0.25, 0.2475, 0.9999], ["O", "4c", 0.0675, 0.4973, 0.3199], ["O", "4c", 0.124, 0.3198, 0.675], ["O", "4c", 0.1241, 0.6747, 0.6752], ["O", "4c", 0.1319, 0.2984, 0.0692], ["O", "4c", 0.1319, 0.6966, 0.0694], ["O", "4c", 0.1879, 0.9975, 0.9402]], "relaxed_in": "r²SCAN", "starting_structure": "a calculated one from the Alexandria database"}, "values": {"magnetic_order": "ferromagnetic", "kind_of_order_is_decided_in_this_method": false, "net_moment_μB_per_formula_unit": 5.0, "magnetisation_T": 0.18, "site_moments_μB": {"Pu2": 1.88, "Pu1": 1.22, "O6": -0.13, "O2": -0.09, "O3": -0.09, "O1": -0.07, "O4": -0.11, "O5": -0.11}, "with_spin_orbit": {"sizes_of_spin_moments_μB": {"Pu": {"from": 1.13, "to": 1.71}}, "net_spin_moment_μB_per_formula_unit": 4.72}, "without_it_on_the_same_k_points": {"sizes_of_spin_moments_μB": {"Pu": {"from": 1.22, "to": 1.88}}, "net_spin_moment_μB_per_formula_unit": 5.0}, "list_of_orders_from_another_structure_or_filling": [{"order": "spins opposed in none of the Pu–Pu pairs at 3.95 Å and all at 6.41 Å", "energy_meV_per_magnetic_atom": -3.0}, {"order": "parallel spins", "energy_meV_per_magnetic_atom": 0}, {"order": "spins opposed in 1/3 of the Pu–Pu pairs at 3.95 Å and 2/3 at 6.41 Å", "energy_meV_per_magnetic_atom": 2.2}, {"order": "spins opposed in 1/3 of the Pu–Pu pairs at 3.95 Å and 1/6 at 6.41 Å", "energy_meV_per_magnetic_atom": 3.5}]}, "ground_state": {"method": "r²SCAN", "program": "dft", "energy_above_hull_meV_per_atom": 120}, "notes_on_the_results": {"notes": ["By their coarse meshes of k-points, the list's energies can be several meV off.", "The runs in the list of orders had another structure, spin state or filling of the orbitals than the ground state, so their energies don't measure the coupling of its spins.", "The crystal's relaxation began in space group R-3m with 18 atoms in the primitive cell, and didn't keep that symmetry.", "The magnetic order is undecided, since an order that lay near or below parallel spins in rougher runs has no final run on this structure. The values are for the lowest that has one. The pairs that O bridges at over 140° are Pu–O–Pu at 3.97 Å (141 to 142°).", "This is the lowest state found from nine collinear starts. The list's distances and energies, per Pu, are from rougher runs with fewer k-points, on the structure to which parallel spins first relaxed. With the two compared states relaxed and with the full k-points, the best other state (spins opposed in 2/3 of the pairs at 3.95 Å and 1/3 at 6.41 Å) lies 21 meV per Pu higher. The list leaves out further states, from +11.4 up.", "Parallel spins gain 92 meV per Pu by a distortion that changes the crystal's symmetry, to which an opposed order led. Much of that gain may come from another filling of the f orbitals, and not from the atoms' moves.", "Another order, which lay 3.0 meV per Pu below parallel spins in the rougher runs, has no final run on this state's structure. So their lead may be smaller."]}}